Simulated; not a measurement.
{"material": "amorphous Y₁O₀.₉₁N₀.₃₉ on Ga₂AsP", "family": "amorphous insulators on silicon, germanium and other cubic channels", "design": {"channel": "Ga2AsP", "host": "Y", "guest": null, "share": 0.2, "nitrogen": 0.3}, "what": "band alignment of amorphous Y₁O₀.₉₁N₀.₃₉ and Ga₂AsP(001), as the mean of 10 stacks", "method": "A stack is periodic, with two abrupt interfaces on Ga₂AsP(001), and has no native oxide, interlayer or hydrogen. No fixed charge is added. Both of the channel's faces end in Ga. The insulator has just enough extra anions to take the electrons of the faces' cut bonds. The channel is an unstrained, ordered cell of eight atoms, and not a random alloy. The insulator was melted and quenched between the faces by the learned potential PET-MAD, with every mass set to 25 u, under restraints that keep the channel whole, its back bonds free of anions, the anions apart and the film unpolarised. Then r²SCAN relaxed it for up to about eight steps at one k-point, with the channel's inner planes held, and lined up the two sides by the potentials at their atoms. The insulator's edges are medians over 4 cells of the glass alone, which PET-MAD quenched and r²SCAN relaxed. They are from PBE0 with 1/ε∞ of exact exchange, in one snapshot of PET-MAD's zero-point and 300 K vibrations. The channel's edges are HSE06's at r²SCAN's lattice, with the valence edge raised as spin–orbit coupling raises r²SCAN's. The code is our DFT code, but for the channel's lattice and spin–orbit shift and the glass's ε∞, which are VASP's. VASP is version 6.6.1, in our patched build r9 for the channel, and its unpatched build for the permittivity. Stacks and cells of the glass are tested by their structures, with limits of our own, and those that fail are left out of the means. A stack fails if no chain of bonds leads through its insulator, if it holds a molecule of N₂, or if it partly crystallised. A cell of the glass fails for either of the last two reasons, and also counts as partly crystallised if neighbouring cations' bond-order vectors q₆ overlap by over 0.5 on average. One with a bond between two anions is also run in r²SCAN on 2×2×2 k-points, and fails unless it has a gap of at least 0.5 eV there. Any that fail several tests are counted under only one. The method's own check against measurements was made without these tests. The optical permittivity is from r²SCAN in VASP.", "check_against_measurements": {"summary": "This method failed its check, against internal photoemission from one group on 12 channels and photoemission from seven groups on silicon. Between channels, a change in the insulator's conduction edge over the channel's valence edge was 0.68 eV off (root mean square), where 0.5 was allowed and predicting no change gives 0.70. A change of insulator was 0.69 eV off for electrons, against 0.64, and 0.87 for holes, against 0.92. Without silica, both were about twice as far off as predicting no change. Against internal photoemission, the conduction edges of insulators other than silica lay 0.5 eV too low on silicon, on average, and 0.5 eV too high on germanium. Barriers for holes were 0.7 eV too high on average, and Al₂O₃'s and HfO₂'s on silicon 0.9 to 2.3 eV too high. Nine of the alloy channels weren't compared, SiGe among them. The channel's gap, which the barrier for electrons subtracts, is unchecked, as are the density, the permittivity and the bonds.", "properties": {}}, "caveats": ["The potential feels no long-range field, and it sets where the ions near the interface end up, and so the interface's dipole. Melting eight pairs again in r²SCAN moved their mean barriers by up to 0.7 eV, and the standard errors leave that out.", "A stack has a gap if r²SCAN gives it over 0.3 eV at its one k-point. The others are averaged in, and the mean is unsound if they are the majority.", "By our own rule, a cell is partly crystallised if its cations' strongest Bragg peak is over half a perfect crystal's. Glassy ones have 0.15 to 0.4 of it, and some lie between.", "The hybrid's gaps of these glasses can miss those of real films by about 2 eV either way. Silica's is 9.9 eV against a measured 8.9 (Afanas'ev and Stesmans, 2000)."], "percent_of_stacks_with_a_gap": 100.0, "channel_gap_ev": 1.815, "values": {"electron_barrier_ev": 0.654, "hole_barrier_ev": 0.841, "insulator_gap_ev": 3.309, "density_g_cm3": 4.755, "optical_permittivity": 4.536}, "standard_errors_of_sampling": {"electron_barrier_ev": 0.137, "hole_barrier_ev": 0.08, "insulator_gap_ev": 0.083, "density_g_cm3": 0.049, "optical_permittivity": 0.051}, "standard_deviation_between_stacks_ev": 0.194, "with_the_glass_edges_from": {"r2scan": {"electron_barrier_ev": 0.289, "hole_barrier_ev": 0.215}, "hse06": {"electron_barrier_ev": 0.473, "hole_barrier_ev": 0.728}, "dielectric_dependent_pbe0_at_rest": {"electron_barrier_ev": 0.735, "hole_barrier_ev": 0.993}}, "tests_of_the_structures": {"stacks": {"calculated": 10, "passed": 10}, "cells_of_the_glass": {"calculated": 6, "passed": 4, "partly_crystallised": 2}}, "definitions": "The barrier for holes is the channel's valence edge less the insulator's, and that for electrons is the insulator's conduction edge less the channel's. By our own rule, the glass's valence edge passes over one filled level for every 20 anions, which in oxides usually puts it 0.2 to 0.7 eV under the highest, and with nitrogen can put it further. Its conduction edge passes over up to as many empty levels that are spread over fewer than ten atoms.", "run_times": ["r²SCAN and HSE06 on the channel's crystal in our DFT code (8 atoms): 49 s on 16 vCPUs (AMD EPYC).", "melt, quench and vibrations of the glass with PET-MAD, 6 runs (99 atoms): 997 to 1,136 s each on 4 vCPUs (Intel Xeon).", "r²SCAN relaxation of the glass in our DFT code, 6 runs (99 atoms): 90 to 743 s each on 16 vCPUs (AMD EPYC).", "levels of the glass in our DFT code, once with HSE06 and twice with dielectric-dependent PBE0, 6 runs (99 atoms): 201 to 365 s each on 16 vCPUs (AMD EPYC).", "melt and quench of the insulator on the channel with PET-MAD, 10 runs (223 atoms): 643 to 2,545 s each on 16 vCPUs (AMD EPYC, Intel Xeon).", "r²SCAN relaxation of the stack in our DFT code, 10 runs (223 atoms): 251 to 680 s each on 16 vCPUs (AMD EPYC, Intel Xeon)."]}